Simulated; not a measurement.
{"formula": "Na2BiCrF8", "space_group": "Cmmm", "property": "band gap", "method": {"name": "HSE06, without phonons or spin–orbit coupling, but for the values that name the coupling", "program": "dft", "known_error": "In our tests on 44 magnetic insulators of 3d metals, HSE06 missed the measured gap, mostly an edge of absorption, by 0.7 eV on average, and was usually too wide."}, "notes": ["The least direct gap is taken within one spin.", "Excitations within a partly filled d shell can absorb light far below this gap.", "That is with the moments along c, and is only an estimate, since a magnet's band edges may be other states in the two methods.", "Coordinates of k are in the reciprocal axes of the conventional cell.", "The remaining notes are on the crystal's structure and ground state.", "r²SCAN+U can choose the wrong magnetic order, or give one to a crystal that really has none."], "caution": "The crystal's structure or ground state is in some doubt; see the notes after the results.", "values": {"band_gap_eV": 4.49, "gap_type": "indirect", "valence_top_at": "zone-boundary point k = (0.5, 0.5, 0)", "conduction_bottom_at": "zone-boundary point k = (0.5, 0.5, 0.5)", "least_direct_gap_eV": 4.68, "least_direct_gap_at": "zone-boundary point k = (0.5, 0.5, 0.5)", "band_gap_with_spin_orbit_eV": 4.2, "sizes_of_the_largest_moments_within_atomic_spheres_μB": {"Cr": 2.41}}, "structure": {"cell": {"a": 7.08, "b": 7.157, "c": 6.775}, "sites": [["Na", "4k", 0, 0, 0.2703], ["Bi", "2b", 0.5, 0, 0], ["Cr", "2c", 0.5, 0, 0.5], ["F", "4g", 0.1899, 0, 0], ["F", "4h", 0.2339, 0, 0.5], ["F", "8n", 0, 0.3187, 0.2854]], "relaxed_in": "r²SCAN+U (U = 1 eV on Cr)", "starting_structure": "a calculated one from the Alexandria database"}, "ground_state": {"method": "r²SCAN+U", "program": "dft", "energy_above_hull_meV_per_atom": 72, "band_gap_eV": 3.04, "band_gap_with_spin_orbit_eV": 2.75, "magnetic_order": "ferromagnetic", "kind_of_order_is_decided_in_this_method": false}, "notes_on_the_results": {"notes": ["Both edges belong to the majority spin.", "The gap with spin–orbit coupling is HSE06's, less the 0.29 eV that the coupling takes from the gap in r²SCAN+U on this structure.", "The remaining notes are on the crystal's structure and ground state.", "The magnetic order is undecided, since the lowest states are too close to rank with confidence.", "The gap depends on the order: in r²SCAN+U and on the same k-points, another state, with opposed spins and no net moment, has a gap that is 0.16 eV wider."]}, "run_times": {"this_property": ["HSE06 single point with band energies (12 atoms, 32 k-points, bands at 1 k-point, spin-polarised): 20 s on 16 vCPUs (Intel Xeon)."]}}